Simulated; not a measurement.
{"formula": "FrKNaSb", "space_group": "P-3m1", "property": "refractive index and optical absorption", "method": {"name": "r²SCAN+rVV10 by independent particles, moved to HSE06's gap, without excitons, local fields, phonons or spin–orbit coupling", "program": "dft", "known_error": "In our tests on 54 crystals with direct gaps over 1.2 eV, it missed the refractive index measured below the gap by 3% on average, while Abbe numbers were about a quarter too high, and absorption near the edge was often only half the measured."}, "notes": ["If p, d or f levels of Sb form a band edge, spin–orbit coupling mixes them, which can brighten a weak or forbidden transition, though not one that parity forbids, and can shrink the spread between polarisations.", "The remaining notes are on the crystal's structure and ground state.", "Nearly all the compounds of Fr from which the hull is built are copies of like elements' compounds, so a missing competing phase is likelier than usual.", "Without spin–orbit coupling, a narrow gap in r²SCAN+rVV10 of a compound of Sb, Te, Hg or Tl can be too wide as well as too narrow.", "With spin–orbit coupling a gap in r²SCAN+rVV10 is usually too narrow, so it needn't be nearer the real one than the gap without."], "caution": "Some of these results are doubtful; see the notes after them.", "values": {"refractive_index_at_long_wavelengths": 2.66, "electronic_permittivity": 7.06, "refractive_index_at_589_nm": 2.93, "refractive_index_at_589_nm_by_polarisation": {"across c": 2.89, "along c": 3.02}, "birefringence_at_long_wavelengths": 0.074, "birefringence_at_589_nm": 0.131, "abbe_number": null, "onset_of_direct_absorption_at_1_per_μm_eV": 1.01, "onset_above_band_gap_eV": 0.19, "onset_of_direct_absorption_at_10_per_μm_eV": 1.85, "direct_absorption_at_589_nm_per_μm": 32, "efficiency_of_an_ideal_solar_cell_0.5_μm_thick_by_direct_absorption_percent": 23.1}, "structure": {"cell": {"a": 5.657, "c": 12.15}, "sites": [["Fr", "2d", "1/3", "2/3", 0.0997], ["K", "2d", "1/3", "2/3", 0.4214], ["Na", "2c", 0, 0, 0.2868], ["Sb", "2d", "1/3", "2/3", 0.7216]], "relaxed_in": "r²SCAN+rVV10", "starting_structure": "a guess, made by putting other elements into another crystal's structure, with its cell estimated from like compounds, by learned potentials and a fit to DFT's volumes"}, "ground_state": {"method": "r²SCAN+rVV10", "program": "dft", "energy_above_hull_meV_per_atom": 10, "magnetic_order": "none"}, "notes_on_the_results": {"notes": ["Every transition is moved up by 0.18 eV, which makes the least direct gap 0.82 eV, as in HSE06. That is also its band gap.", "The transition across r²SCAN+rVV10's least direct gap, at Γ, is forbidden or nearly so: its Kane energy 2|p|²/m is under 0.01 eV. The first transition at that point whose mean Kane energy is 1 eV or more lies 0.15 eV higher.", "Some polarisation reaches 1 per μm at 0.99 eV, and at 1.24 eV all of them do, a spread of 0.25 eV. By axis, it is first reached at 0.99 eV across c and 1.24 eV along c.", "Up to 8 eV, the mean ε₂, smoothed by 0.1 eV, has 5 peaks, of which the lowest in energy and the most prominent are 7.3 at 2.1 eV, 6.9 at 2.6 eV, 8.9 at 3.3 eV and 7.6 at 3.9 eV.", "Light of 589 nm lies above the direct gap, so the index there is the real part of a complex one, which we haven't tested and which can change fast with the wavelength. The mean index doesn't rise from 656 nm to 486, where it is 3.50 and 2.88, so it has no Abbe number.", "Sunlight (AM1.5G) offers 53.4 mA/cm² above the band gap of 0.82 eV, of which a film 500 nm thick on a mirror, with no reflection at its front, absorbs 47.3. With only the radiative loss of a perfect absorber with that gap, a film's efficiency would be 23.1%.", "Spin–orbit coupling, which is left out, narrows the least direct gap by 0.19 eV, and may move the onsets by as much.", "The onsets share the error of HSE06's gap. In our tests on 27 semiconductors to which it gave under 1 eV, HSE06 missed the measured gap by 0.2 eV on average."]}, "run_times": {"this_property": ["HSE06 single point with band energies (8 atoms, 75 k-points, bands at 6 k-points): 31 s on 32 vCPUs (Intel Xeon).", "r²SCAN+rVV10 single point with independent-particle optics, 2 runs (8 atoms, 144 k-points): 48 s (1 k-point for the optics, 15 empty bands) and 19 min (57 empty bands, k·p interpolation between the k-points) on 4 vCPUs (Intel Xeon).", "Together these used 96 vCPU-minutes."]}}